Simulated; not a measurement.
{"formula": "ZrAsO4", "space_group": "Cm", "property": "Bader charges", "method": {"name": "r²SCAN, with Bader's analysis of the density", "program": "our DFT code", "known_error": "In our tests on over 100 crystals, our DFT code's and VASP's mean charges of an element differed by 0.01 e in the median, and by about 0.3 e at most, in perchlorates, where our DFT code's match a calculation with all the electrons."}, "notes": ["Sites are numbered by element in the order of the structure's list, and are given only where an element's atoms differ by 0.05 e or more.", "A Bader charge is not an oxidation state: in a salt it's usually smaller, and in an alloy it also counts how the atoms share the space.", "Our own script averages the atoms' charges, and gives any maximum of the density on a bond between two like atoms of a non-metal or metalloid to those atoms.", "The remaining notes are on the crystal's structure and ground state.", "The gap in r²SCAN is typically 20 to 30% too narrow, by our tests."], "values": {"mean_charges_e": {"Zr": 2.73, "As": 2.35, "O": -1.27}, "charges_of_unlike_sites_e": {"As1": 1.81, "As2": 2.89}, "mean_basin_volumes_Å3": {"Zr": 10.3, "As": 13.3, "O": 15.9}}, "structure": {"cell": {"a": 8.721, "b": 6.669, "c": 6.525, "beta": 109.68}, "sites": [["Zr", "2a", 0, 0, 0], ["Zr", "2a", 0.4659, 0, 0.1937], ["As", "2a", 0.5447, 0, 0.7677], ["As", "2a", 0.9133, 0, 0.4271], ["O", "2a", 0.0278, 0, 0.689], ["O", "2a", 0.238, 0, 0.1572], ["O", "2a", 0.7157, 0, 0.3925], ["O", "2a", 0.7508, 0, 0.8863], ["O", "4b", 0.4712, 0.3129, 0.2909], ["O", "4b", 0.4924, 0.1815, 0.9395]], "relaxed_in": "r²SCAN", "starting_structure": "a calculated one from the Open Quantum Materials Database"}, "ground_state": {"method": "r²SCAN", "program": "our DFT code", "energy_above_hull_meV_per_atom": 45, "magnetic_order": "none"}, "notes_on_the_results": {"notes": ["The basins leave out 2% of the cell, where the density is under 0.001 electrons per bohr³."]}, "run_times": {"this_property": ["Our DFT code, r²SCAN single point with Bader charges (12 atoms, 245 k-points): 39 s on 4 vCPUs (AMD EPYC)."]}}